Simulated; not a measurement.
{"property": "capture of carriers at a defect's level", "host": "β-Ga₂O₃", "formula": "Ga2O3", "space_group": "C2/m", "defect": "Be on a site of Ga next to Hf on a site of Ga", "symbol": "Be_Ga–Hf_Ga", "level": "(+1/0)", "lies_on": "site 1 of Ga's 2 kinds (4 O at a mean 1.84 Å in the crystal) and site 2 of Ga's 2 kinds (6 O at a mean 2.00 Å in the crystal)", "method": "Every value is calculated by DFT, and not measured, in our plane-wave PAW DFT code. Each is under its method's name: the screened hybrid HSE06; DD-r²SCAN, which is r²SCAN with a share of 1/ε∞ = 0.265 of unscreened exact exchange; the middle-range hybrid HISS; or plain r²SCAN, whose gap is too narrow. The cell has 170 sites, on r²SCAN's lattice, with one mean-value k-point and smooth cutoffs centred on 510 eV (HSE06 and HISS) and 540 eV (DD-r²SCAN and r²SCAN). Each charge's start came from a search of many sites, shapes and spins in r²SCAN and HSE06, on an earlier build. HSE06 relaxed those starts. To find two states that a downhill path joins, one charge's structure is then given the other charge and relaxed. Each method relaxed both states at those spins, and followed each along the line through the minima, with closed shells kept unpolarised. Lower electronic states were searched for at both minima's structures, and not at the other points. The points take a looser SCF tolerance than the default, which moved a test's energy by under 0.2 meV. Where the carrier leaves its orbital on the defect, the difference of the two curves is extended as a straight line. Levels have Kumagai and Oba's correction (Phys. Rev. B 89, 195205), and count from that method's own band edges. The ions beyond the cell are added, as a second vibration that a point charge displaces, to the relaxation energies, Huang–Rhys factors, light, barriers and cross-sections. Cross-sections follow Alkauskas, Yan and Van de Walle (Phys. Rev. B 90, 075202), on each method's anharmonic curves. All take HSE06's electron–phonon coupling with the bands within 26 meV of the edge, uncorrected for the cell's charge, and a point charge's Sommerfeld factor at HSE06's harmonic mean mass. That analysis is by our own code. There is no spin–orbit coupling, dispersion term, vibrational entropy or narrowing of the gap by vibrations.", "lab_check": {"result": "This kind missed most of the marks that were set before it was compared with measurements. Only its levels passed. The figures are HSE06's, mostly for Si, Ge and GaN, and no gate oxide or silicon nitride was checked.", "levels": "Passed in HSE06 and DD-r²SCAN, and missed in the other two. 55 of 57 were found, and missed by 0.13 eV on average (10% of the gap), and by up to 0.67. DD-r²SCAN's missed by 0.13, HISS's by 0.18 and r²SCAN's by 0.28. Differences within a host missed by 0.14 eV, which is 90% of their mean size, though those over 0.2 eV had the right sign in 93% of pairs. The only three in oxides (Ga₂O₃ and ZnO) were all about 0.4 eV too shallow (34 to 71% of their depth). HSE06's gaps of GaN and AlN are 8% too narrow, and the other hybrids' 5 to 16% too wide. Oxides' gaps may be further off.", "relaxation_energies": "Missed. 20 were too large by 0.17 eV on average (53% of the measured mean), as an offset and not a factor, and the other hybrids' were larger still. In GaN about 0.07 eV of that comes from how the measured ones are defined. Changes within a host were good to 28%, and those over 0.1 eV had the right sign in 96% of pairs. Ten phonon energies were 37% too low, largely as they leave out the ions beyond the cell.", "light": "Missed. All 16 energies were too low, by 0.45 eV on average (17%; DD-r²SCAN's missed by 12% and HISS's by 11%) and by up to 1.3 in ZnO, though changes over 0.2 eV within a host all had the right sign. Ten widths in GaN were within 11% on average, but their order was unreliable.", "cross_sections": "Missed badly. 30 of 44 got a value. The 16 that release under three times their relaxation energy were off by a median factor of 10, and by up to 10⁵. The other 14 were off by a median factor of about 6,000, and by up to 10¹⁰ or more, nearly all too low, as were all 7 at attractive centres.", "barriers": "Missed. The cross-sections' own had a value for only 11, which missed by 0.02 eV on average, or as much as their size. Of the 16 classical barriers on the curves, 8 were under 0.1 eV, and the rest were 0.12 to 2.3 eV. So a high barrier or a small cross-section here doesn't show that the real capture is slow."}, "known_error": "A random sample, of 69 levels of 25 defects, was repeated in HSE06 in a cell about twice as large, at one k-point. In gaps over 2 eV the levels moved by 0.3% of the gap on average, the relaxation energies by 1.5% of their mean and the barriers by 5% of theirs. In narrower gaps those were 1.3%, 7% and 27%, the last mostly in a few cases. Cross-sections typically moved under twofold, but at worst by over 10⁵ (in Ge). By the later, fuller set of those repeats, about one in nine distances between the minima, and one in seven Huang–Rhys factors, moved by 10% or more. Searching 26 crossings in all coordinates changed their barriers by about 20% of their mean, and lowered 5 by over 0.1 eV. In a small cell, VASP's HSE06 repeated 172 sums of the two relaxation energies to 0.3% of their mean in the wider gaps, and to 0.5% in the narrower. In one more it ended in another electronic state, and was 55% higher. A barrier that rests on an extended curve is rough. Searching 61 defects again, with three times the random moves, found a lower state at 7 of their 183 stable charges (4%).", "definitions": "Q is the mass-weighted distance along the straight line from the higher charge's minimum (x = 0) to the lower's (x = 1). A charge's relaxation energy is its energy at the other's structure above its own minimum. Its phonon energy is from the cell's curvature along Q about that minimum, and its Huang–Rhys factor counts the phonons in its relaxation. A barrier on the curves is the least classical energy at which the two states meet, with the carrier at its band's edge. Tunnelling or a crossing off the line can make a real activation energy far lower, and a repulsive centre's field adds to it. Marcus's is (released − λ)²/4λ, for the mean relaxation energy λ, where the two are within twofold. A capture is inverted if it releases more than the final charge's relaxation energy. Light's energies are vertical ones, between the level and that band's edge. They're given where they lie in the gap and both charges keep the carrier on the defect, and don't show that it glows. A width is at half height, for a Gaussian. It takes one vibration along the line for all those in the cell, and so is narrower than they would give wherever soft and stiff ones both take part. A cross-section is for direct capture by many phonons alone, into one final structure, and is the coefficient over √(3kT/m), with the density-of-states mass. It leaves out capture through excited or hydrogen-like states, other vibrations, Auger capture and light, so a real one can be far larger. The carrier is taken to be in its band, though many oxides trap holes by themselves. A host's atom between the sites, with an empty site beside it, has sometimes just swung aside by about 1 Å, with its bonds whole. A small v is a vacancy.", "notes_with_values_in_HSE06_unless_they_name_another_method": ["In this host HSE06 traps a hole with no defect, about 0.24 eV from its band's edge. So a defect binds one only by as much as its level is deeper than that.", "Some of these results are doubtful; see the notes after them."], "band_gap_eV": {"HSE06": 4.21, "DD-r²SCAN": 5.54, "HISS": 5.39, "r²SCAN": 3.02}, "level_above_valence_band_eV": {"HSE06": 0.68, "DD-r²SCAN": 1.45, "HISS": 1.27, "r²SCAN": -0.01}, "distance_between_the_minima_u½Å": {"HSE06": 2.46, "DD-r²SCAN": 2.6, "HISS": 2.68, "r²SCAN": 2.0}, "longest_move_of_an_atom_Å": {"HSE06": 0.25, "DD-r²SCAN": 0.2, "HISS": 0.2, "r²SCAN": 0.22}, "part_of_each_relaxation_energy_from_ions_beyond_the_cell_eV": 0.3, "states": [{"charge": 1, "net_spin_μB": 1, "structure_in_HSE06": "One Hf lies on a 6-fold site of Ga, with 6 O at 2.00 to 2.25 Å. One Be lies on a 4-fold site of Ga, with 4 O at 1.64 to 1.76 Å. Those two atoms are 3.16 Å apart.", "relaxation_is_a_rough_one_from_an_extended_curve_in": "HSE06 and r²SCAN", "relaxation_energy_eV": {"HSE06": 1.1, "DD-r²SCAN": 1.33, "HISS": 1.43, "r²SCAN": 0.84}, "phonon_energy_meV": {"HSE06": 35, "DD-r²SCAN": 36, "HISS": 36, "r²SCAN": 28}, "Huang_Rhys_factor": {"HSE06": 26.0, "DD-r²SCAN": 32.0, "HISS": 35.0, "r²SCAN": 23.0}}, {"charge": 0, "net_spin_μB": 0, "structure_in_HSE06": "One Hf lies on a 6-fold site of Ga, with 6 O at 1.97 to 2.26 Å. One Be lies on a 4-fold site of Ga, with 4 O at 1.63 to 1.75 Å. Those two atoms are 3.21 Å apart.", "relaxation_energy_eV": {"HSE06": 1.45, "DD-r²SCAN": 1.58, "HISS": 1.64, "r²SCAN": 1.08}, "phonon_energy_meV": {"HSE06": 41, "DD-r²SCAN": 42, "HISS": 42, "r²SCAN": 41}, "Huang_Rhys_factor": {"HSE06": 32.0, "DD-r²SCAN": 34.0, "HISS": 35.0, "r²SCAN": 23.0}}], "electron_capture": {"reaction": "Be_Ga–Hf_Ga(+1) + e⁻ → Be_Ga–Hf_Ga(0)", "centre": "attractive", "energy_released_eV": {"HSE06": 3.53, "DD-r²SCAN": 4.09, "HISS": 4.13, "r²SCAN": 3.03}, "Marcus's_barrier_eV": {"HSE06": 1.0, "DD-r²SCAN": 1.19, "HISS": 1.09, "r²SCAN": 1.11}, "emitted_light_eV": {"HSE06": 2.08, "DD-r²SCAN": 2.51, "HISS": 2.49, "r²SCAN": 1.95}, "its_width_at_0_K_eV": {"HSE06": 0.64, "DD-r²SCAN": 0.64, "HISS": 0.65, "r²SCAN": 0.62}, "absorbed_light_that_frees_the_carrier_eV": {"DD-r²SCAN": 5.42}, "doubts_on_the_cross_section": "An attractive centre often captures much faster through its hydrogen-like states.", "direct_multiphonon_cross_section_at_300_K_cm²": {"HSE06": 1.3e-22, "DD-r²SCAN": "under 1e-24", "HISS": "under 1e-24", "r²SCAN": 7.3e-22}, "in_HSE06": {"coupling_eV_per_u½Å": 0.01, "coupling_taken_at": "Be_Ga–Hf_Ga(+1)", "Sommerfeld_factor_at_300_K": 7.7, "coefficient_at_300_K_cm³_per_s": 2.9e-15, "cross_section_cm²": {"150 K": 6.5e-24, "450 K": 2.2e-21}, "its_activation_energy_near_300_K_eV": 0.16}}, "hole_capture": {"reaction": "Be_Ga–Hf_Ga(0) + h⁺ → Be_Ga–Hf_Ga(+1)", "centre": "neutral", "energy_released_eV": {"HSE06": 0.68, "DD-r²SCAN": 1.45, "HISS": 1.27, "r²SCAN": -0.01}, "barrier_rests_on_an_extended_curve_in": "HSE06, DD-r²SCAN and r²SCAN", "barrier_on_the_curves_eV": {"HSE06": 0.05, "DD-r²SCAN": 0.0, "HISS": 0.01}, "Marcus's_barrier_eV": {"HSE06": 0.07, "DD-r²SCAN": 0.0, "HISS": 0.01, "r²SCAN": 0.24}, "emitted_light_eV": {"DD-r²SCAN": 0.12}, "absorbed_light_that_frees_the_carrier_eV": {"HSE06": 2.12, "DD-r²SCAN": 3.03, "HISS": 2.9, "r²SCAN": 1.07}, "doubts_on_the_cross_section": "A value over 1.1e-14 cm² passes what s-wave scattering allows at 300 K, so it only shows that the capture is very fast.", "direct_multiphonon_cross_section_at_300_K_cm²": {"HSE06": 3.2e-15, "DD-r²SCAN": 1.9e-14, "HISS": 1.5e-14, "r²SCAN": 2.2e-18}, "its_range_among_the_hybrids_in_decades": 0.8, "in_HSE06": {"coupling_eV_per_u½Å": 0.026, "coupling_taken_at": "Be_Ga–Hf_Ga(+1)", "Sommerfeld_factor_at_300_K": 1.0, "coefficient_at_300_K_cm³_per_s": 1.9e-08, "cross_section_cm²": {"150 K": 3.3e-15, "450 K": 3.2e-15}, "its_activation_energy_near_300_K_eV": 0.0}}, "agreement_between_methods": {"the_level_lies": {"in the gap's lower half": "HSE06, DD-r²SCAN and HISS", "outside the gap": "r²SCAN"}, "the_lower_barrier_on_the_curves_is": {"the hole's": "HSE06, DD-r²SCAN, HISS and r²SCAN"}, "the_electron's_capture_is": {"inverted": "HSE06, DD-r²SCAN, HISS and r²SCAN"}, "the_hole's_capture_is": {"not inverted": "HSE06, HISS and r²SCAN", "inverted": "DD-r²SCAN"}, "range_of_λ_among_the_hybrids_as_percent_of_its_mean": 19}, "atoms_in_HSE06": {"orbital_that_takes_the_carrier": "By Löwdin's projections at x = 0.5 and one k-point, which can make like atoms differ, it has 64% on O4 (mostly p) and 16% on O10 (mostly p), and 3% on the half of the atoms that is furthest from the defect.", "bonds_and_near_distances_that_change_most_Å_from_+1_to_0": ["O4–O10 2.46 → 2.81", "O4–Ga2 2.118 → 1.917", "O4–Be1 1.758 → 1.627", "Ga1–O4 1.927 → 1.824", "Ga2–O11 1.954 → 2.051", "O2–Be1 1.664 → 1.746", "O3–Be1 1.682 → 1.735"], "columns": "atom | place at x = 0, in Å from the defect's middle | move to x = 1, in Å | moments at x = 0 and 1, in μB | Bader charges likewise", "nearest_atoms": ["Hf1 | -0.03 0.69 -1.42 | 0.00 0.00 -0.01 | 0.00 0.00 | 2.76 2.75", "Be1 | 0.03 -0.69 1.42 | 0.11 -0.11 -0.01 | 0.01 0.00 | 1.76 1.76", "O1 | 0.99 0.63 1.56 | 0.03 -0.01 -0.02 | 0.00 0.00 | -1.45 -1.44", "O2 | -1.19 -0.75 2.54 | 0.02 -0.02 0.01 | 0.01 0.00 | -1.46 -1.44", "O3 | -0.30 -0.88 -0.22 | -0.03 0.01 -0.04 | 0.03 0.00 | -1.43 -1.42", "O4 | 0.97 -2.15 1.72 | 0.07 0.00 -0.09 | 0.73 0.00 | -0.90 -1.44", "O5 | -0.36 2.37 -0.36 | 0.00 0.00 0.00 | 0.00 0.00 | -1.35 -1.35", "O6 | 1.99 0.75 -1.26 | 0.00 0.00 -0.01 | 0.00 0.00 | -1.35 -1.36", "O7 | -1.97 0.73 -2.26 | -0.01 0.02 -0.01 | 0.00 0.00 | -1.38 -1.38", "O8 | 0.14 -0.79 -2.99 | -0.01 0.01 -0.02 | 0.00 0.00 | -1.37 -1.37", "O9 | 0.14 2.28 -3.00 | -0.01 0.01 -0.01 | 0.00 0.00 | -1.37 -1.37", "Ga1 | 0.03 -3.79 1.33 | 0.08 0.09 0.02 | 0.01 0.00 | 1.98 1.98", "O10 | 0.55 -2.29 4.14 | -0.05 -0.01 0.24 | 0.16 0.00 | -1.25 -1.34", "Ga2 | 3.06 -2.27 1.98 | -0.14 0.01 -0.04 | 0.00 0.00 | 2.04 2.04", "O11 | 4.91 -2.29 2.62 | -0.06 0.00 0.00 | 0.00 0.00 | -1.35 -1.34"]}, "curves_in_HSE06": {"columns": "x | Q in u½Å | the cell's energy in eV above its own minimum, of Be_Ga–Hf_Ga(+1) | of Be_Ga–Hf_Ga(0). Brackets mark a point that the curve leaves out, as one charge's electrons are changing their state there or before it, and a dash one that wasn't obtained.", "points": ["-1.60 | -3.95 | 2.617 | (7.106)", "-1.20 | -2.95 | 1.412 | 5.291", "-0.80 | -1.96 | 0.609 | 3.605", "-0.40 | -0.98 | 0.149 | 2.213", "0.00 | 0.00 | 0.000 | 1.148", "0.25 | 0.62 | 0.056 | 0.654", "0.50 | 1.23 | 0.217 | 0.295", "0.75 | 1.85 | 0.461 | 0.075", "1.00 | 2.46 | (0.701) | 0.000", "1.34 | 3.31 | (0.919) | 0.148", "1.69 | 4.16 | – | 0.614", "2.02 | 4.99 | – | 1.418", "2.36 | 5.82 | – | 2.624"]}, "host_crystal": {"primitive_cell_Å": ["0.0000 3.0398 0.0000", "-1.3888 0.0000 5.6410", "6.1283 -1.5199 0.0022"], "supercell_matrix": [[-2, -2, -1], [-4, 1, 0], [1, -1, -2]], "nearest_image_Å": 12.6, "means_over_directions_in_r²SCAN": {"optical_permittivity": 3.78, "static_permittivity": 11.0, "mean_longitudinal_optical_phonon_meV": 80}, "masses_of_one_band_and_valley_in_HSE06": {"electron": {"density_of_states": 0.27, "harmonic_mean": 0.27}, "hole": {"density_of_states": 3.7, "harmonic_mean": 3.6}}}, "notes_on_the_results": {"notes_with_values_in_HSE06_unless_they_name_another_method": ["This Be_Ga–Hf_Ga(+1) lies 0.06 eV above the lowest that was found at that charge, and so is metastable. The level between the two charges' lowest states is at 0.74 eV from the valence band's edge.", "In r²SCAN the level lies outside the gap, so one of the two charges would give up its carrier to a band."]}, "run_times": ["HSE06 relaxation and search for lower electronic states in our DFT code, 4 runs (170 atoms): 22 to 38 s each on one H100.", "HSE06 in our DFT code: both charges' relaxations, the points of both curves, and the searches for lower electronic states (170 atoms): 198 s on one H100.", "HSE06 relaxation of the perfect supercell, and band edges in the primitive cell, in our DFT code (170 atoms): 19 s on one H200.", "HSE06 electron–phonon couplings with the band edges in our DFT code (170 atoms): 154 s on one H100.", "DD-r²SCAN in our DFT code: both charges' relaxations, the points of both curves, and the searches for lower electronic states (170 atoms): 286 s on one H100.", "DD-r²SCAN relaxation of the perfect supercell, and band edges in the primitive cell, in our DFT code (170 atoms): 17 s on one H200.", "HISS in our DFT code: both charges' relaxations, the points of both curves, and the searches for lower electronic states (170 atoms): 271 s on one H100.", "HISS relaxation of the perfect supercell, and band edges in the primitive cell, in our DFT code (170 atoms): 51 s on one H200.", "r²SCAN in our DFT code: both charges' relaxations, the points of both curves, and the searches for lower electronic states (170 atoms): 1,270 s on 32 vCPUs (AMD EPYC 9755).", "r²SCAN relaxation of the perfect supercell, and band edges in the primitive cell, in our DFT code (170 atoms): 20 s on 32 vCPUs (AMD EPYC)."]}